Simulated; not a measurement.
{"formula": "GaAl3P4", "space_group": "P-43m", "property": "a dopant's or impurity's charge states, levels and formation energy", "of": {"defect": "Er on Al's site"}, "series": ["Guests on Al's site in GaAl3P4 (P-43m)", "Er on Al's site in different crystals"], "results": {"r²SCAN": {"method": {"name": "r²SCAN supercell at one k-point, searched from several starting structures in PBEsol, corrected for its size, and set against HSE06's band edges, with the energies of the states that are stable or nearly so from a larger supercell of 96 atoms, with the 4f electrons of Er held in the core, as many as Er³⁺ has", "program": "VASP 6.6.1 for the supercells and the alignment of the band edges, and our DFT code for the host's permittivities, gap in HSE06 and competing phases, with our own scripts for the search, the relaxations and the size correction", "known_error": "As it's run here, against 16 measured levels of s and p elements on a site (12 in Si or Ge), this method was 0.09 eV off on average, or 7% of the gap (34% at worst), where guessing mid-gap is 31% off. That passed our mark. It gave no value for 2 more. The tests of the method as it's run here weren't blind: the calculation, and our rules for which values count, were refined after results on those cases had been seen, though nothing was fitted to them. Any level at which the 4f shell of Er gains or loses an electron is missing, and so is any charge that needs one. Formation energies were checked only for 8 interstitial 3d metals in Si, and were 0.43 eV (16%) from measured ones on average, and mostly too low.", "formation_energies": "They are VASP's, all raised by 0.08 eV, which is our DFT code's difference from it on single points at a charge of 0, each with its own elements. That is because VASP's PAW files here are lighter."}, "values": {"host_band_gap_in_HSE06_eV": 2.31, "stable_charges": [0], "transition_levels": [], "formation_energy_with_fermi_level_at_valence_band_top_eV": {"+1": 2.65, "0": 2.23, "-1": 4.96}, "formation_energy_with_fermi_level_in_mid_gap_eV": 2.23, "growth_for_these_energies": {"favours_the_defect": "most", "chemical_potentials_from_elements_at_0_K_eV": {"Er": -2.61, "Al": -0.44}, "in_equilibrium_with": ["solid AlP from the Materials Project", "solid ErP from the Materials Project"]}}, "bader_charges": {"method": "Bader's partition of r²SCAN's density in our DFT code, on VASP's structures and spins, in units of e. They are usually much smaller than formal charges.", "by_the_cell's_charge": {"0": {"guest": 1.75, "atom_that_it_replaces": 2.21, "nearest_neighbours": [{"element": "P", "count": 4, "mean_charge": -1.78, "in_the_perfect_crystal": -1.89}]}}}, "second_code": {"method": "Our DFT code repeated the stable states in r²SCAN as single points on VASP's structures and spins, with its own PAW files and its own energies of the elements. It then searched each for a lower electronic state, with the spin free and the atoms held. The structures, the band edges, any change in a larger supercell and any hydrogen-like estimate are taken from the first calculation, so those aren't checked.", "formation_energy_from_the_elements_in_mid_gap": {"VASP_eV": -0.02, "dft_eV": 0.06}, "search_by_charge": {"0": "It found no state more than 0.05 eV lower."}}}, "HSE06": {"method": {"name": "HSE06 supercell at one k-point, with the atoms relaxed from where r²SCAN left them after a search in PBEsol, and corrected for its size, with r²SCAN's changes of energy in a larger supercell of 96 atoms, with the 4f electrons of Er held in the core, as many as Er³⁺ has", "program": "Our DFT code, after the semilocal runs in VASP 6.6.1, with our own scripts for the search, the relaxations and the size correction", "known_error": "As it's run here, against 18 measured levels of s and p elements on a site (13 in Si or Ge), this method was 0.08 eV off on average, or 9% of the gap (36% at worst), and mostly too high, where guessing mid-gap is 32% off. That passed our mark. The tests of the method as it's run here weren't blind: the calculation, and our rules for which values count, were refined after results on those cases had been seen, though nothing was fitted to them. Any level at which the 4f shell of Er gains or loses an electron is missing, and so is any charge that needs one."}, "values": {"host_band_gap_eV": 2.31, "stable_charges": [0], "transition_levels": []}}, "DD-RSH-CAM": {"method": {"name": "DD-RSH-CAM supercell at one k-point, with the atoms relaxed from where r²SCAN left them after a search in PBEsol, and corrected for its size, with r²SCAN's changes of energy in a larger supercell of 96 atoms, with the 4f electrons of Er held in the core, as many as Er³⁺ has", "program": "Our DFT code, after the semilocal runs in VASP 6.6.1, with our own scripts for the search, the relaxations and the size correction", "known_error": "As it's run here, against 16 measured levels of s and p elements on a site (13 in Si or Ge), this method was 0.10 eV off on average, or 10% of the gap (42% at worst), and mostly too high, where guessing mid-gap is 31% off. That passed our mark. It gave no value for 2 more. The tests of the method as it's run here weren't blind: the calculation, and our rules for which values count, were refined after results on those cases had been seen, though nothing was fitted to them. Any level at which the 4f shell of Er gains or loses an electron is missing, and so is any charge that needs one."}, "values": {"host_band_gap_eV": 2.46, "stable_charges": [0], "transition_levels": []}}}, "agreement": "The functionals r²SCAN, HSE06 and DD-RSH-CAM agree that this defect stays neutral, with no donor or acceptor level. These results aren't independent: the hybrids start from r²SCAN's structures and spins, or from each other's, and try no other charge, and r²SCAN takes HSE06's band edges.", "formation_energy_from_the_elements_in_mid_gap": {"about": "The guest comes from its element at 0 K, and any atom that it replaces returns to its own, so no compound limits their chemical potentials. The Fermi level is in the middle of HSE06's gap, and each method has its own lowest charge there. The elements have r²SCAN's structures and magnetic orders in each method, but for weak moments and moves worth under 0.05 eV, and any change that r²SCAN found in a larger supercell is added in each. Unless it's noted otherwise, the r²SCAN and rev-vdW-DF2 values are VASP's, shifted by our DFT code's difference from it on single points in r²SCAN. The HSE06 value comes from the same code and supercells as its levels, with no dispersion forces. The rev-vdW-DF2 value comes from single points in VASP on r²SCAN's structures and spins, at each charge within 0.5 eV of the lowest in r²SCAN. HSE06's and rev-vdW-DF2's formation energies haven't been checked against measurements. The 4f electrons of Er are held in the core, in the metal too, which may move all these values alike by some tenths of an eV.", "r²SCAN": {"program": "VASP, shifted towards our DFT code", "charge": 0, "energy_eV": 0.06}, "HSE06": {"program": "our DFT code", "charge": 0, "energy_eV": 0.11, "by_charge_with_fermi_level_at_valence_band_top_eV": {"0": 0.11}}, "rev-vdW-DF2": {"program": "VASP, shifted towards our DFT code", "charge": 0, "energy_eV": 0.39}, "agreement": {"on_the_sign": "too near zero to tell", "spread_eV": 0.33, "spread_as_percent_of_the_mean_size": 177}}, "explaining_quantities": {"about": "These are for the first supercell, and the charges that came out stable, except those whose energy is only an estimate. Each functional relaxes from the last one's structure, and stops once it's predicted to gain under 8 meV more (16 in r²SCAN, after its first step), so distances may be a few hundredths of an Å off its own minimum, or still the last one's. One k-point can split bonds that should be equal, by as much as 6% for a soft centre in a narrow gap, and so a splitting of that size doesn't show a real distortion. A guest's move off its site may be false too. Orbitals are Kohn–Sham ones at the supercell's one k-point, which misses the band edges, and count from that functional's own valence-band top with no correction for the cell's charge, so they aren't transition levels. The nearest atoms needn't all be bonded.", "host_band_edges_on_r²SCAN's_structure_with_the_mean_potentials_aligned": {"r²SCAN": {"valence_band_top_eV": 0.0, "conduction_band_bottom_eV": 1.94}, "HSE06": {"valence_band_top_eV": -0.29, "conduction_band_bottom_eV": 2.02}}, "host_static_permittivity_in_r²SCAN_principal_values": [10.0, 10.0, 10.0], "r²SCAN": {"moments_and_shares": "within VASP's atomic spheres", "nearest_atoms_of_the_replaced_atom_Å": {"P": [2.37, 2.37, 2.37, 2.37]}, "by_charge": {"0": {"no_atom_moved_in_this_functional": true, "nearest_atoms_Å": {"P": [2.61, 2.61, 2.61, 2.61]}, "guest_off_its_site_Å": 0.03, "largest_move_of_a_host_atom_Å": 0.26, "the_cell's_moment_μB": 0, "highest_filled_orbital": {"eV": -0.38, "percent_on_the_guest": 21}, "lowest_empty_orbital": {"eV": 2.27, "percent_on_the_guest": 21}}}}, "HSE06": {"moments_and_shares": "Hirshfeld's and Voronoi's, in our DFT code", "nearest_atoms_of_the_replaced_atom_Å": {"P": [2.37, 2.37, 2.37, 2.37]}, "by_charge": {"0": {"nearest_atoms_Å": {"P": [2.64, 2.64, 2.64, 2.64]}, "guest_off_its_site_Å": 0.02, "largest_move_of_a_host_atom_Å": 0.28, "the_cell's_moment_μB": 0, "highest_filled_orbital": {"eV": -0.43, "percent_on_the_guest": 6}, "lowest_empty_orbital": {"eV": 2.67, "percent_on_the_guest": 6}}}}, "DD-RSH-CAM": {"moments_and_shares": "Hirshfeld's and Voronoi's, in our DFT code", "nearest_atoms_of_the_replaced_atom_Å": {"P": [2.37, 2.37, 2.37, 2.37]}, "by_charge": {"0": {"nearest_atoms_Å": {"P": [2.63, 2.63, 2.64, 2.63]}, "guest_off_its_site_Å": 0.02, "largest_move_of_a_host_atom_Å": 0.28, "the_cell's_moment_μB": 0, "highest_filled_orbital": {"eV": -0.43, "percent_on_the_guest": 6}, "lowest_empty_orbital": {"eV": 2.85, "percent_on_the_guest": 6}}}}}, "structure": {"host": {"relaxed_in": "r²SCAN", "relaxed_by": "our DFT code", "cell": {"a": 5.473}, "sites": [["Ga", "1a", 0, 0, 0], ["Al", "3c", 0, 0.5, 0.5], ["P", "4e", 0.2502, 0.2502, 0.2502]], "starting_structure": "an ordered model of a disordered alloy, made by putting other elements into a structure from the Materials Project or the Crystallography Open Database and relaxing it with the learned potential PET-OMat"}, "defect_in_r²SCAN": {"supercell_vectors_Å": [[-5.473, -5.473, 5.473], [-5.473, 5.473, 5.473], [-5.473, 0.0, -10.945]], "the_16_nearest_atoms_from_the_guest_by_charge_Å": {"0": [["P", 1.52, 1.49, 1.5], ["P", -1.51, 1.49, -1.53], ["P", -1.49, -1.55, 1.49], ["P", 1.49, -1.54, -1.5], ["Al", -2.77, -0.04, 2.75], ["Al", -2.78, 2.76, -0.02], ["Ga", 0.0, 2.77, 2.77], ["Al", 2.77, -0.04, -2.77], ["Al", 2.79, 2.76, 0.0], ["Al", 2.79, -0.02, 2.77], ["Ga", 0.01, 2.76, -2.8], ["Al", -2.77, -0.02, -2.79], ["Al", -2.77, -2.81, -0.01], ["Al", 2.78, -2.81, -0.01], ["Ga", 0.01, -2.82, 2.78], ["Ga", 0.0, -2.81, -2.8]]}}}, "notes": {"on all the methods": ["Charges from +2 to −2 were calculated, in a supercell of 48 atoms whose images lie 9.5 Å apart. There, at one mean-value k-point, away from Γ, VASP relaxed 30 defect structures with PBEsol, and then, with r²SCAN, the best at each charge that the defect held. A relaxation stops, often at its first step in the second functional, once it is predicted to gain under 4 meV more in the first or 8 meV in the second (16 after its first step), and that gain is counted. One that runs out of steps may have up to 50 meV left. The size correction (after Kumagai and Oba) uses a static permittivity of 10.0. Of the structures in PBEsol, 12 began from random distortions, at charges of +1, 0 and −1. Where PBEsol left other forms near the best there, the lowest few were relaxed in r²SCAN too. That stage found no clearly lower state that is counted.", "The 4f electrons of Er are held in the core, so any band edge, level or trapping that they would bring is left out.", "An electron that might trap itself beside it wasn't sought.", "Only the nearest neighbours are listed, so longer bonds may be left out.", "Every value leaves out spin–orbit coupling, which in r²SCAN narrows the host's gap by 0.02 eV (1%).", "The host was relaxed with its symmetry kept. On a coarser k-mesh that both codes took, VASP's gap with the supercell's PAW files differs from our DFT code's in HSE06 by +0.003 eV (+0.1%), and in DD-RSH-CAM by +0.009 eV (+0.4%).", "DD-RSH-CAM's share of exact exchange comes from the electronic permittivity in r²SCAN, and wasn't made self-consistent. Fitted to the screening in the random-phase approximation on r²SCAN's bands, its inverse range is 1.24 Å⁻¹.", "The search can still miss a lower structure. In 91 settled defects of a random sample, twelve further random starting structures at each charge that they held lowered the least energy at some Fermi level by over 0.1 eV in 11, in r²SCAN's first supercell. The median of those falls was 0.4 eV (17% of the gap), and the largest 1.9 eV. Counting unstable charges too, 27 of 424 states fell by over 0.1 eV. This record's values include no such further random structures.", "To scale any error here, 0.1 eV is 4.3% of this crystal's gap in HSE06. The tests and other runs of ours that the methods' notes cite mostly used earlier builds of the programs."], "on r²SCAN": ["Aligned by the mean electrostatic potential, HSE06's valence-band top lies 0.29 eV below r²SCAN's, and its conduction-band bottom 0.08 eV above r²SCAN's, whose gap is 1.94 eV with the supercell's settings. Unless it is said below, a deep level stays put while those edges move, so its depth changes by that edge's shift.", "With r²SCAN, VASP also relaxed the states that are stable or nearly so in a larger supercell, of 96 atoms whose images lie 13.4 Å apart, and corrected them likewise. That changed their energies by +0.04 eV at 0. The results include those changes, while the structures are the first cell's. Any other charge takes the change of the nearest one that was repeated. Counting from the valence-band top, the first cell alone gave no level in the gap.", "The defect is neutral at every Fermi level, with no level in the gap. No positive state was found to be stable in the gap (though the crossing (+1/0) lies only 0.42 eV inside the valence band). No negative state was found to be stable in the gap (though the crossing (0/−1) lies only 0.42 eV inside the conduction band).", "At a charge of 0, it has 4 P at 2.61 Å, where Al had 4 P at 2.37 Å.", "These energies put the crystal 3 meV per atom above its competing phases of other formulas, which is within the functional's error, so it is taken as level with them, which narrows the chemical potentials' range or fixes them.", "With the Fermi level at the valence-band top, the formation energy is 3.42 eV at a charge of +2 and 7.95 eV at −2. By these runs those charges are never stable, and in a larger cell the defect may not keep them.", "At a charge of +1 and −1, where it isn't stable, the last carriers may be the band's own, which only so small a cell holds near the defect.", "The chemical potentials rest on energies at 0 K in r²SCAN, by our DFT code, of the elements, the host and any competing phases, each relaxed within its symmetry and searched for lower magnetic states in small cells. Those phases were picked from lists of known and predicted crystals by earlier calculations and learned potentials' estimates, so one may have been missed. Unmeasured cells that seem to be only the host with a little of the guest weren't counted.", "The formation energy depends only on the difference between the two chemical potentials, and other pairs may give the same.", "In our DFT code's runs too the 4f electrons of Er were held in the core, which can put a potential that is counted from the metal some tenths of an eV off."], "on HSE06": ["Our DFT code then relaxed the perfect cell and five of the defect's structures in HSE06, on the same lattice. The perfect cell's atoms hardly moved. The valence-band top and the gap of 2.31 eV are HSE06's by our DFT code for the crystal's own cell, whose atoms were relaxed likewise, but on a k-mesh and with its symmetry kept. That hardly changed the gap.", "At each structure's end our DFT code searched for a lower electronic state, with the net spin free. The atoms were held in that search, so it can miss a state that is lower only once they have moved. For the states that count it found none more than 0.03 eV lower.", "With r²SCAN, VASP also relaxed the states that are stable or nearly so in a larger supercell, of 96 atoms whose images lie 13.4 Å apart, and corrected them likewise. That changed their energies by +0.04 eV at 0. HSE06 wasn't run in that cell, and its energies at those charges are given the same changes. Any other charge takes the change of the nearest one that was repeated.", "The defect is neutral at every Fermi level, with no level found in the gap. No positive state was found to be stable in the gap (though the crossing (+1/0) lies only 0.29 eV inside the valence band). No negative state was found to be stable in the gap (though the crossing (0/−1) lies only 0.35 eV inside the conduction band).", "Counting from the valence-band top, the study from r²SCAN's energies, in the same gap, has no level in the gap.", "At a charge of 0, it has 4 P at 2.64 Å, where Al had 4 P at 2.37 Å.", "The defect's own relaxation in HSE06 gained 0.01 eV at +2, 0.05 eV at +1, 0.01 eV at 0, 0.01 eV at −1 and 0.01 eV at −2."], "on DD-RSH-CAM": ["Our DFT code then relaxed the perfect cell and five of the defect's structures in DD-RSH-CAM, on the same lattice. The perfect cell's atoms moved by up to 0.01 Å, which gained 0.01 eV, and the defect's structures were given the same moves beforehand. The valence-band top and the gap of 2.46 eV are DD-RSH-CAM's by our DFT code for the crystal's own cell, whose atoms were relaxed likewise, but on a k-mesh and with its symmetry kept. That widened the gap by 0.01 eV. DD-RSH-CAM's share of exact exchange falls from 100% at short range to 13% at long range, which is the inverse of the crystal's electronic permittivity, and is half way between at 0.4 Å.", "At each structure's end our DFT code searched for a lower electronic state, with the net spin free. The atoms were held in that search, so it can miss a state that is lower only once they have moved. For the states that count it found none more than 0.03 eV lower.", "With r²SCAN, VASP also relaxed the states that are stable or nearly so in a larger supercell, of 96 atoms whose images lie 13.4 Å apart, and corrected them likewise. That changed their energies by +0.04 eV at 0. DD-RSH-CAM wasn't run in that cell, and its energies at those charges are given the same changes. Any other charge takes the change of the nearest one that was repeated.", "The defect is neutral at every Fermi level, with no level found in the gap. No positive state was found to be stable in the gap (though the crossing (+1/0) lies only 0.16 eV inside the valence band). No negative state was found to be stable in the gap (though the crossing (0/−1) lies only 0.26 eV inside the conduction band).", "Counting from the valence-band top, the study from r²SCAN's energies, in HSE06's gap of 2.3 eV, has no level in the gap.", "At a charge of 0, it has 4 P at 2.63 Å, where Al had 4 P at 2.37 Å.", "The defect's own relaxation in DD-RSH-CAM gained 0.02 eV at +2, 0.05 eV at +1, 0.01 eV at 0, 0.02 eV at −1 and 0.02 eV at −2."]}, "run_times": ["HSE06 single point, with a search for lower states, in our DFT code (48 atoms): 94 s on 8 vCPUs (AMD EPYC).", "HSE06 relaxation, with a search for lower states, in our DFT code, 6 runs (48 atoms): 35 to 316 s each on 8 vCPUs (AMD EPYC).", "HSE06 band edges of the host in our DFT code, 2 runs (8 atoms): 5 to 7 s each on 16 vCPUs (AMD EPYC).", "HSE06 relaxation of the host's own cell in our DFT code (8 atoms): 13 s on 8 vCPUs (AMD EPYC).", "DD-RSH-CAM single point, with a search for lower states, in our DFT code (48 atoms): 131 s on 8 vCPUs (AMD EPYC).", "DD-RSH-CAM relaxation, with a search for lower states, in our DFT code, 6 runs (48 atoms): 70 to 409 s each on 8 vCPUs (AMD EPYC).", "DD-RSH-CAM band edges of the host in our DFT code, 2 runs (8 atoms): 6 to 8 s each on 16 vCPUs (AMD EPYC).", "DD-RSH-CAM relaxation of the host's own cell in our DFT code (8 atoms): 17 s on 8 vCPUs (AMD EPYC).", "HSE06 single point of a reference in our DFT code, 2 runs (1 to 2 atoms): 11 to 21 s each on 8 vCPUs (AMD EPYC).", "r²SCAN single point, with a search for lower states, in our DFT code, 2 runs (48 atoms): 26 to 29 s each on 8 vCPUs (AMD EPYC).", "r²SCAN single point of a reference in our DFT code, 2 runs (1 to 2 atoms): 3 to 5 s each on 8 vCPUs (AMD EPYC)."]}